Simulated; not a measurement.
{"formula": "Y4Mg3Co", "space_group": "P4/mmm", "property": "Bader charges", "method": {"name": "r²SCAN, with Bader's analysis of the density", "program": "our DFT code", "known_error": "In our tests on over 100 crystals, our DFT code's and VASP's mean charges of an element differed by 0.01 e in the median, and by about 0.3 e at most, in perchlorates, where our DFT code's match a calculation with all the electrons."}, "notes": ["Sites are numbered by element in the order of the structure's list, and are given only where an element's atoms differ by 0.05 e or more.", "A Bader charge is not an oxidation state: in a salt it's usually smaller, and in an alloy it also counts how the atoms share the space.", "Our own script averages the atoms' charges, and gives any maximum of the density on a bond between two like atoms of a non-metal or metalloid to those atoms.", "Electrons between the atoms, as in an electride, count as an atom's unless the density has a maximum there.", "The remaining notes are on the crystal's structure and ground state.", "r²SCAN puts the magnetic metals Cr, Fe and Co too low in energy beside many of their compounds, so one that has been made can seem unstable, most of all where that element is among its competing phases.", "r²SCAN can give a metal moments that are too large, or that the real one lacks, and can choose the wrong order."], "values": {"mean_charges_e": {"Y": 1.08, "Mg": -0.75, "Co": -2.06}, "charges_of_unlike_sites_e": {"Y1": 0.88, "Y2": 1.27, "Mg1": -0.86, "Mg2": -0.7}, "mean_basin_volumes_Å3": {"Y": 21.9, "Mg": 29.5, "Co": 29.6}}, "structure": {"cell": {"a": 3.533, "c": 16.478}, "sites": [["Y", "2g", 0, 0, 0.1317], ["Y", "2g", 0, 0, 0.4022], ["Mg", "1c", 0.5, 0.5, 0], ["Mg", "2h", 0.5, 0.5, 0.2642], ["Co", "1d", 0.5, 0.5, 0.5]], "relaxed_in": "r²SCAN", "starting_structure": "a calculated one from the Alexandria database"}, "ground_state": {"method": "r²SCAN", "program": "our DFT code", "energy_above_hull_meV_per_atom": 6, "magnetic_order": "ferrimagnetic"}, "run_times": {"this_property": ["Our DFT code, r²SCAN single point with Bader charges (8 atoms, 784 k-points, spin-polarised): 29 s on 16 vCPUs (AMD EPYC)."]}}